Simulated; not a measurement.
{"formula": "NiGeTeO6", "space_group": "P-31c", "property": "magnetic ordering temperature, exchange couplings and magnons", "method": {"name": "r²SCAN+U (U = 2.4 eV on Ni) fit to collinear orders' energies, with a classical Monte Carlo", "program": "The DFT code and UppASD 6.0.2", "known_error": "On oxides and fluorides with a U it was mostly too low, and came within a quarter of the measured ordering temperature for 7 of 9 in our first test but only 1 of 11 in a second, where it gave 0.1 to 2 times the measured one, and it was far too high for a ferromagnetic iodide."}, "notes": ["These values belong to the calculated collinear order, which may well not be the real one, and another order would have others.", "The couplings are from the energies of collinear orders, with the relaxed crystal held. 11 runs were made, in cells of up to 36 atoms. The k-meshes have 24 to 75 points.", "The Curie–Weiss temperature is much rougher than an ordering temperature, and can have the wrong sign where couplings compete.", "A coupling's neighbours are the number of such pairs that an atom of its first site has, on average.", "With the same couplings, quantum spins S would have mean-field and Curie–Weiss temperatures (S + 1)/S times as large as these classical ones.", "With a U the couplings and magnons may still be too strong. Classical spins order too low, which can hide that in the temperature.", "The values leave out spin–orbit coupling.", "The remaining notes are on the crystal's structure and ground state.", "In our tests on oxides of divalent Mn or Ni, the gap in r²SCAN with a U was mostly too narrow, by up to 1.8 eV.", "r²SCAN+U can choose the wrong magnetic order, or give one to a crystal that really has none."], "caution": "Some of these results are doubtful; see the notes after them.", "values": {"neel_temperature_K": 16, "mean_field_temperature_K": 22, "curie_weiss_temperature_K": -21, "model_keeps_the_order": null, "magnon_bandwidth_meV": null, "mean_spins_with_what_they_induce_μB": {"Ni": 2.0}, "chief_couplings": [{"pair": "Ni–Ni", "distance_Å": 4.45, "neighbours": 2, "spins": "opposed", "J_meV": 0.05}, {"pair": "Ni–Ni", "distance_Å": 4.97, "neighbours": 6, "spins": "parallel", "J_meV": 0.01}, {"pair": "Ni–Ni", "distance_Å": 6.67, "neighbours": 6, "spins": "opposed", "J_meV": -0.95}]}, "structure": {"cell": {"a": 4.97, "c": 8.908}, "sites": [["Ni", "2b", 0, 0, 0], ["Ge", "2c", "1/3", "2/3", 0.25], ["Te", "2d", "2/3", "1/3", 0.25], ["O", "12i", 0.005, 0.3579, 0.1335]], "relaxed_in": "r²SCAN+U (U = 2.4 eV on Ni)", "starting_structure": "a calculated one from the Alexandria database"}, "ground_state": {"method": "r²SCAN+U", "program": "dft", "energy_above_hull_meV_per_atom": 18, "magnetic_order": "antiferromagnetic"}, "notes_on_the_results": {"notes": ["They are fitted to E = −Σ J e·e over pairs of unit vectors, so a positive J favours parallel spins. There are 4 couplings, out to 8.9 Å, which take in those of longer bonds. Of the couplings, 1 is too small to tell from none, and taken as none. The fit has no separate term for 2 bonds within that reach. The fit misses the energies by 0.02 meV per spin, where those energies span 5.6 meV per spin.", "All of one atom's couplings add up to: Ni +5.69 meV. In such a sum each counts as positive where it favours this order. In the model, parallel spins lie 5.6 meV per spin above this order, with the structure held.", "Cooled in UppASD, the model ends in a spiral or canted state, 0.02 meV per spin below this order. That gain is 0.8% of the cooled state's energy. In that state the Ni–Ni pairs at 4.45 Å that are opposed in this order have a mean cosine of +0.50, and the Ni–Ni pairs at 4.97 Å that are parallel in this order have a mean cosine of −0.50. The gain is under twice what the fit misses its own energies by, so it doesn't show which state is really lower.", "In a classical Monte Carlo (UppASD) the cooled state orders at 16 K, against 22 K in mean field. That state isn't the collinear order that was calculated, but is nearly level with it and has no net moment either, so its temperatures are taken for the crystal's."]}, "run_times": {"this_property": ["r²SCAN+U single point, 2 runs (18 atoms, 75 k-points, spin-polarised): 20 to 21 s each on 4 vCPUs (AMD EPYC).", "r²SCAN+U single point, 9 runs (36 atoms, spin-polarised): from 10 s (48 k-points) to 20 s (24 k-points) on 16 vCPUs (AMD EPYC), summing to 2.1 min.", "UppASD, classical Heisenberg Monte Carlo temperature scan with the model's ground state (2 spins and 14 couplings per cell, supercells of some thousands of spins): 26 s on 16 vCPUs (AMD EPYC).", "Together these used 43 vCPU-minutes."]}}